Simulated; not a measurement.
{"formula": "LiCo2P3O10", "space_group": "P2_1/m", "property": "electronic permittivity and Born charges", "method": {"name": "HSE06 perturbation theory, with the ions held, on the structure from r²SCAN+U (U = 2.3 eV on Co), in its magnetic order", "program": "dft", "known_error": "In our tests of HSE06 on 15 magnetic insulators, beside four in which it gave no value or didn't finish, the electronic permittivity was typically 6% from the measured one, and no crystal's mean error was much over 10%, except in two compounds of Eu, whose values were 20 and 51% too high."}, "notes": ["The indices and the reflectance, at normal incidence, hold well below the gap and above the vibrations, and the polarisability is by Clausius and Mossotti's relation. A single permittivity is a mean over directions, and the single index and the reflectance follow from the mean electronic permittivity. The principal indices are listed lowest first, and the birefringence is their spread.", "Tensors have x along a and y in the plane of a and b, and a Born tensor is that of the atom at its site's listed position, with a row for each direction of the field. An element's sites are numbered in the structure's order.", "The structure's stability wasn't tested in HSE06.", "The remaining notes are on the crystal's structure and ground state.", "In our tests on oxides, the gap in r²SCAN with a U missed measured ones by 0.5 eV on average, and was about as often too wide as too narrow.", "r²SCAN+U can choose the wrong magnetic order, or give one to a crystal that really has none."], "values": {"electronic_permittivity": 2.83, "refractive_index": 1.68, "principal_refractive_indices": [1.673, 1.686, 1.69], "birefringence": 0.017, "reflectance_below_the_gap": 0.065, "electronic_polarisability_Å3_per_formula_unit": 15.8, "electronic_permittivity_tensor": [[2.8, 0, 0], [0, 2.84, 0], [0, 0, 2.86]], "born_charges_e": [{"site": "Li", "mean": 1.18, "tensor": [[1.13, 0.08, -0.01], [0.23, 1.1, 0.03], [0, 0.02, 1.3]]}, {"site": "Co", "mean": 2.38, "tensor": [[2.39, -0.04, 0.11], [0.01, 2.48, -0.09], [0, -0.03, 2.26]]}, {"site": "P1", "mean": 3.81, "tensor": [[3.51, 0, -0.47], [0, 3.74, 0], [-0.01, 0, 4.18]]}, {"site": "P2", "mean": 3.66, "tensor": [[3.59, 0, 0.5], [0, 3.22, 0], [-0.21, 0, 4.15]]}, {"site": "P3", "mean": 3.88, "tensor": [[4.03, 0, -0.47], [0, 3.77, 0], [0.17, 0, 3.84]]}, {"site": "O1", "mean": -1.75, "tensor": [[-2.19, 0, -0.64], [0, -1.43, 0], [-0.75, 0, -1.62]]}, {"site": "O2", "mean": -1.86, "tensor": [[-1.25, 0, -0.09], [0, -1.02, 0], [-0.14, 0, -3.31]]}, {"site": "O3", "mean": -1.89, "tensor": [[-1.88, 0, 1.3], [0, -0.96, 0], [1.15, 0, -2.83]]}, {"site": "O4", "mean": -1.77, "tensor": [[-2.25, 0, -0.8], [0, -1.37, 0], [-0.71, 0, -1.68]]}, {"site": "O5", "mean": -1.62, "tensor": [[-1.35, -0.58, -0.09], [-0.56, -2.13, -0.2], [-0.15, -0.29, -1.38]]}, {"site": "O6", "mean": -1.76, "tensor": [[-1.73, -0.78, 0.15], [-0.67, -2.16, -0.11], [0.12, -0.09, -1.39]]}, {"site": "O7", "mean": -1.62, "tensor": [[-1.65, -0.54, 0.16], [-0.55, -1.72, 0.11], [0.28, 0.18, -1.5]]}]}, "structure": {"cell": {"a": 4.595, "b": 8.486, "c": 9.008, "beta": 97.86}, "sites": [["Li", "2a", 0, 0, 0], ["Co", "4f", 0.0368, 0.0692, 0.3356], ["P", "2e", 0.3302, 0.25, 0.8226], ["P", "2e", 0.4593, 0.25, 0.1428], ["P", "2e", 0.6041, 0.25, 0.5376], ["O", "2e", 0.2997, 0.25, 0.447], ["O", "2e", 0.5534, 0.25, 0.975], ["O", "2e", 0.5645, 0.25, 0.7112], ["O", "2e", 0.7589, 0.25, 0.239], ["O", "4f", 0.158, 0.0997, 0.8142], ["O", "4f", 0.2252, 0.5995, 0.4834], ["O", "4f", 0.2838, 0.1005, 0.1562]], "relaxed_in": "r²SCAN+U (U = 2.3 eV on Co)", "starting_structure": "a measured one from the Crystallography Open Database"}, "ground_state": {"method": "r²SCAN+U", "program": "dft", "energy_above_hull_meV_per_atom": 0, "magnetic_order": "antiferromagnetic"}, "run_times": {"this_property": ["HSE06 single point (64 atoms, 4 k-points, spin-polarised): 21 min on 16 vCPUs (AMD EPYC).", "HSE06 DFPT permittivity and Born charges with their ground state (64 atoms, 4 k-points, further k-points of its own for the field's response, spin-polarised): 6.7 min on 32 vCPUs (AMD EPYC).", "Together these used 9.2 vCPU-hours."]}}